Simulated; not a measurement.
{"formula": "LuPt3", "space_group": "Pm-3m", "property": "the formation energy and the cohesive energy", "method": {"name": "the RPA on formation and cohesion, starting from the crystal as relaxed in r²SCAN", "program": "VASP 6.6.1", "as_run": ["VASP calculated the energy by the RPA, with exact exchange, on r²SCAN's orbitals, for the structure that r²SCAN relaxed, and moved no atom."], "by_quantity": ["formation energy, cohesive energy: RPA"], "in_general": "Exact exchange plus correlation in the random-phase approximation (RPA), on r²SCAN's orbitals, for the relaxed crystal, its elements and most free atoms, without vibrations. It takes metals and magnets. In our tests it missed 41 measured formation enthalpies by 0.05 eV per atom on average, and r²SCAN by 0.07. Twelve light insulators' cohesive energies were 0.1 to 0.4 eV per atom below the measurements in Goldzak et al. (2022). VASP gives the exchange and correlation energies. In a second check, our DFT code repeats them for the crystal and most elements, but no free atom. Our own scripts combine and extrapolate runs with several cutoffs, k-meshes, boxes and frozen cores.", "caveats": ["The error is judged from the changes with the k-mesh and from tests against a second program. The cohesive energy's error also has an allowance for the free atoms, which is largest, and partly a guess, for an open d shell. Both errors leave out the RPA's own error.", "The RPA's orbitals, r²SCAN's and not PBEsol's, were chosen here partly because they matched measured energies and volumes slightly better, in tests that may have included this crystal."]}, "notes": ["VASP calculated the energy by the RPA, with exact exchange, on r²SCAN's orbitals, for the structure that r²SCAN relaxed, and moved no atom.", "The error is judged from the changes with the k-mesh and from tests against a second program. The cohesive energy's error also has an allowance for the free atoms, which is largest, and partly a guess, for an open d shell. Both errors leave out the RPA's own error. The calculations went as far as 125 k-points for LuPt₃."], "caution": "Some of these results are doubtful; see the notes after them.", "structure": {"cell": {"a": 4.052}, "sites": [["Lu", "1a", 0, 0, 0], ["Pt", "3c", 0, 0.5, 0.5]], "relaxed_in": "r²SCAN", "starting_structure": "a measured one from the Crystallography Open Database"}, "values": {"formation_energy_by_the_RPA_in_eV_per_atom": -1.04, "cohesive_energy_by_the_RPA_in_eV_per_atom": 6.25}, "notes_on_the_results": {"notes": ["Formation energy by the RPA: −1.04 ± 0.11 eV per atom, from hcp Lu (space group P6_3/mmc) and fcc Pt (space group Fm-3m), whose energies were found beforehand. VASP has no atomic dataset made for the empty states of Lu, and the error has a rough allowance for that. In our tests VASP's RPA bound LuS 0.27 eV per atom more weakly than is measured, where r²SCAN missed by 0.09, and it bound LuN and LuH₂ 0.13 and 0.08 more weakly than our DFT code's did. Solid Lu and Pt are as r²SCAN+rVV10 relaxed them.", "r²SCAN itself gives a formation energy of −1.120 eV per atom. From the RPA's forms of the elements, without the false moments that it gives metallic Lu, it would give about −1.13.", "Cohesive energy by the RPA: 6.25 ± 0.23 eV per atom, from free atoms, without zero-point motion. For comparison, it gives 4.1 ± 0.5 for hcp Lu and 5.6 ± 0.3 for fcc Pt, in eV per atom.", "r²SCAN itself gives a cohesive energy of 6.46 eV per atom. All of these leave out spin–orbit coupling, which lowers a free atom of Lu or Pt, whose shell is open. That alone would make a measured cohesive energy lower."], "on_the_method": {"caveats": ["VASP has no atomic dataset made for the empty states of Lu, and the error has a rough allowance for that. In our tests VASP's RPA bound LuS 0.27 eV per atom more weakly than is measured, where r²SCAN missed by 0.09, and it bound LuN and LuH₂ 0.13 and 0.08 more weakly than our DFT code's did."], "uncertainty_of_the_calculation": {"formation energy": "0.11 eV per atom", "cohesive energy": "0.23 eV per atom"}}}, "run_times": {"this_calculation": ["Choice of k-meshes: 1 s on 4 vCPUs (AMD EPYC).", "VASP, r²SCAN ground state (4 atoms, 18×18×18 k-mesh): 2.7 min on 16 vCPUs (AMD EPYC).", "VASP, RPA@r²SCAN total energy with its ground state (4 atoms, 3×3×3 k-mesh, 540 eV cutoff, all bands, 360 eV response cutoff): 20 min on 32 vCPUs (AMD EPYC).", "VASP, RPA@r²SCAN total energy at reduced cutoffs with its ground state, 2 runs (4 atoms, 400 eV cutoff, bands to 214 eV, 146 eV response cutoff): 1.8 min (3×3×3 k-mesh) and 7.1 min (4×4×4 k-mesh) on 16 vCPUs (AMD EPYC).", "VASP, RPA@r²SCAN total energy at reduced cutoffs with its ground state (4 atoms, 5×5×5 k-mesh, 400 eV cutoff, bands to 214 eV, 146 eV response cutoff): 8.2 min on 32 vCPUs (AMD EPYC).", "Together these used 18 vCPU-hours."]}}